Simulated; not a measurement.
{"formula": "K3Tl2S4", "space_group": "C2/c", "property": "orbital make-up of the electronic states", "method": {"name": "r²SCAN+rVV10, with Löwdin's projections of the states", "program": "our DFT code", "known_error": "In our tests on 61 crystals, our DFT code and VASP agreed within 0.05 eV on a centre and 1 point on a share nine times in ten, but another choice of orbitals often changes a share by 10 to 60% of itself, and typically moves a centre by 0.1 eV, or by 0.3 for an early metal's d and 0.7 for a metal's p."}, "notes": ["Our DFT code projects the states on free atoms' orbitals, made orthogonal by Löwdin's method, and our own script averages over energy, so counts and shares are approximate.", "A shell's centre is the mean energy of the middle 80% of its filled states, over all its element's atoms, and its marks are the means around their 10% and 90% points. Its count includes its share of the bonds, so a formally empty shell has one too.", "Energies are from the Fermi level, and states are counted down to −17 eV. A shell may have gaps between its marks, so its centre is a mean and needn't be a level. Weight in a distant band can pull a mark far out, and the centre too.", "Densities of states are of both spins, and are converged to about 5%, except beside narrow peaks and in dips. Those at the Fermi level are averaged over about 0.1 eV, so beside a steep edge they take in its tail.", "The empty d shell of K isn't projected on, though those of Ca, Sr and Ba are. So the other atoms' figures take in part of that weight, and can read up to about a fifth higher than they would beside one of those three.", "The rest of the states lies in shells that aren't named, such as most elements' outer s, or in no orbital, as between the atoms. Most metals' empty p shells aren't projected on, so their neighbours' counts and shares take in part of that weight.", "These states are calculated without spin–orbit coupling, which would split Tl 6p."], "caution": "The crystal's structure or ground state is in some doubt; see the notes after the results.", "structure": {"cell": {"a": 13.528, "b": 10.905, "c": 7.399, "beta": 90.6}, "sites": [["K", "4e", 0, 0.1093, 0.25], ["K", "8f", 0.1179, 0.3701, -0.04], ["Tl", "8f", 0.1956, 0.124, 0.6], ["S", "8f", 0.1155, 0.3304, 0.4685], ["S", "8f", 0.1542, 0.0816, 0.9385]], "relaxed_in": "r²SCAN+rVV10", "starting_structure": "a calculated one from the Alexandria database"}, "values": {"filled_shells": {"K 3p": {"electrons_per_atom": 6.0, "centre_eV": -14.61, "lower_mark_eV": -14.8, "upper_mark_eV": -14.1}, "Tl 6s": {"electrons_per_atom": 1.3, "centre_eV": -6.83, "lower_mark_eV": -11.6, "upper_mark_eV": -2.4}, "Tl 6p": {"electrons_per_atom": 1.4, "centre_eV": null, "lower_mark_eV": null, "upper_mark_eV": -2.8}, "S 3p": {"electrons_per_atom": 4.9, "centre_eV": -2.86, "lower_mark_eV": -5.3, "upper_mark_eV": -2.1}}, "states_at_the_fermi_level_per_eV_per_atom": 0.48, "mean_states_per_eV_per_atom_in_ranges_from_the_fermi_level": {"−1.5 to 0 eV": 0.073, "−0.3 to 0 eV": 0.33, "0 to 0.3 eV": 0.33, "0 to 1.5 eV": 0.22}, "shares_at_the_fermi_level_percent": {"S 3p": 55, "Tl 6s": 31, "Tl 6p": 3, "the rest": 11}, "states_at_the_fermi_level_per_eV_per_atom_of_its_element": {"Tl 6s": 0.67, "Tl 6p": 0.069, "S 3p": 0.59}}, "ground_state": {"method": "r²SCAN+rVV10", "program": "our DFT code", "energy_above_hull_meV_per_atom": 68, "magnetic_order": "none"}, "notes_on_the_results": {"notes": ["Part of Tl 6p lies far down, among the s bands, which pull its lower mark down to −13.8 eV, and can pull its centre too, which comes out at −5.99 eV, so neither is given as a value.", "Within 1.5 eV of the Fermi level the density of states, per eV and atom and averaged over about 0.1 eV, is highest (0.51) at −0.05 eV. It stays above half of that from −0.18 to +0.28 eV. Unaveraged, it is under 0.002, as in a gap or a very light band, from about −1.82 to −0.62 eV.", "The remaining notes are on the crystal's structure and ground state.", "The crystal's relaxation moved far from the starting structure."]}, "run_times": {"this_property": ["Our DFT code, r²SCAN+rVV10 single point with density of states (18 atoms, 5×5×5 k-mesh, 576-point k-mesh for the density of states): 1.7 min on 16 vCPUs (Intel Xeon)."]}}